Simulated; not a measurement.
{"formula": "HfTi2Ni2Pd2As4", "space_group": "Pm", "property": "relaxed structure and formation energy", "method": {"name": "r²SCAN", "program": "dft", "known_error": "On compounds other than oxides and halides in our tests, it missed measured formation enthalpies by 0.06 eV per atom and volumes by 1.6% on average. Its competing phases and elements may have used any of our builds. Put on one zero, their energies agreed within 0.13 meV per atom in nine of ten, but about one magnetic run in fifty ended in another state."}, "notes": ["A learned potential took the relaxation's first steps, and DFT finished it. No distortion of lower symmetry was looked for, except any that an order of spins or orbitals brings, so the crystal may be unstable against one.", "The values with spin–orbit coupling rest on a further run, with no atom moved. All the others leave it out.", "The hull is built from a list of measured and predicted phases of these elements, in the same method. Most of those were relaxed by a learned potential and then loosely by DFT, which in a few left the potential's cell as it was.", "In our tests the cohesive energies of 22 transition metals missed by 0.4 eV per atom on average, and a compound carries its elements' errors in proportion.", "A label such as Ti1 counts that element's sites, in the structure's order.", "The formation energy is relative to hcp Hf, ω-Ti (lower in r²SCAN than its usual form), ferromagnetic fcc Ni, fcc Pd (ferromagnetic in r²SCAN, unlike the real metal; the moments lower that metal by about 10 meV per Pd atom) and black As (not its usual form).", "Our list of phases has no other structure of this formula, so none was compared."], "caution": "Some of these results are doubtful; see the notes after them.", "values": {"formation_energy_eV_per_atom": -0.785, "energy_above_hull_meV_per_atom": 7, "cohesive_energy_eV_per_atom": 4.85, "band_gap_eV": 0.0, "states_at_fermi_level_per_eV_per_atom": 0.15, "unenhanced_sommerfeld_coefficient_mJ_per_K2_per_mol_of_atoms": 0.36, "density_g_per_cm3": 8.52, "volume_Å3_per_atom": 16.02, "magnetic_order": "none", "formation_energy_with_spin_orbit_eV_per_atom": -0.783, "band_gap_with_spin_orbit_eV": 0.0, "states_at_fermi_level_with_spin_orbit_per_eV_per_atom": 0.15, "dimensions_of_bonding": 3, "is_polar": true, "nearest_neighbours_Å": {"Ni–As": 2.33, "Pd–As": 2.48, "Ti–As": 2.48, "Hf–As": 2.66}, "neighbours": {"Hf": "5 As (2 at 2.66, 1 at 2.78 and 2 at 2.82 Å), 3 Ni (1 at 2.72 and 2 at 2.84 Å), 3 Pd (2 at 2.90 and 1 at 3.09 Å) and 2 Ti at 3.44 Å [1 more As at 3.48 Å]", "Ti1": "5 As (2 at 2.64, 1 at 2.78 and 2 at 2.82 Å), 3 Ni (1 at 2.67 and 2 at 2.80 Å), 3 Pd (2 at 2.87 and 1 at 3.17 Å), 2 Ti at 3.24 and 3.37 Å and 2 Hf at 3.44 Å [1 more As at 3.50 Å]", "Ti2": "5 As (1 at 2.48, 2 at 2.62 and 2 at 2.70 Å), 3 Pd (2 at 2.89 and 1 at 2.91 Å), 3 Ni (1 at 3.08 and 2 at 3.10 Å) and 2 Ti at 3.24 and 3.37 Å", "Ni1": "4 As (1 at 2.33, 2 at 2.39 and 1 at 2.40 Å), 2 Ni at 2.57 Å, 1 Hf at 2.72 Å and 4 Ti (2 at 2.80 and 2 at 3.10 Å) [NiAs₄ tetrahedron, angles 104 to 116°]", "Ni2": "4 As (2 at 2.34, 1 at 2.40 and 1 at 2.47 Å), 2 Ni at 2.57 Å, 2 Ti at 2.67 and 3.08 Å and 2 Hf at 2.84 Å [NiAs₄ tetrahedron, angles 102 to 115°]", "Pd1": "4 As (2 at 2.50, 1 at 2.52 and 1 at 2.69 Å), 2 Pd at 2.86 Å, 4 Ti (2 at 2.87 and 2 at 2.89 Å) and 1 Hf at 3.09 Å", "Pd2": "4 As (1 at 2.48, 2 at 2.56 and 1 at 2.58 Å), 2 Pd at 2.86 Å, 2 Hf at 2.90 Å and 2 Ti at 2.91 and 3.17 Å", "As1": "3 Ni (2 at 2.34 and 1 at 2.40 Å), 1 Pd at 2.52 Å and 4 Ti (2 at 2.62 and 2 at 2.82 Å)", "As2": "1 Ni at 2.33 Å, 3 Pd (2 at 2.56 and 1 at 2.69 Å), 4 Ti (2 at 2.64 and 2 at 2.70 Å) and 1 Hf at 2.78 Å", "As3": "1 Ni at 2.40 Å, 3 Pd (2 at 2.50 and 1 at 2.58 Å), 2 Hf at 2.66 Å and 1 Ti at 2.78 Å", "As4": "3 Ni (2 at 2.39 and 1 at 2.47 Å), 1 Pd at 2.48 Å, 1 Ti at 2.48 Å and 2 Hf at 2.82 Å"}, "shortest_distances_of_other_pairs_Å": {"Hf–Hf": 3.79}, "lowest_mixture_of_other_formulas": [{"formula": "Ti3Ni4As4", "space_group": "Pm", "share_of_atoms": 0.5, "formation_energy_eV_per_atom": -0.76, "structure_is_from": "OQMD"}, {"formula": "Hf3Pd4As4", "space_group": "Pm", "share_of_atoms": 0.283, "formation_energy_eV_per_atom": -0.847, "structure_is_from": "OQMD"}, {"formula": "HfPd5As", "space_group": "P4/mmm", "share_of_atoms": 0.097, "formation_energy_eV_per_atom": -0.684, "structure_is_from": "Alexandria"}, {"formula": "TiAs", "space_group": "P6_3/mmc", "share_of_atoms": 0.091, "formation_energy_eV_per_atom": -1.06, "structure_is_from": "the Materials Project"}, {"formula": "PdAs2", "space_group": "Pa-3", "share_of_atoms": 0.03, "formation_energy_eV_per_atom": -0.345, "structure_is_from": "the Materials Project"}], "energy_above_that_mixture_meV_per_atom": 7}, "structure": {"cell": {"a": 6.364, "b": 3.791, "c": 7.304, "beta": 90.6}, "sites": [["Hf", "1a", 0, 0, 0], ["Ti", "1b", 0.0756, 0.5, 0.6126], ["Ti", "1b", 0.5637, 0.5, 0.4907], ["Ni", "1a", 0.9202, 0, 0.3645], ["Ni", "1b", 0.1605, 0.5, 0.2549], ["Pd", "1a", 0.3819, 0, 0.7416], ["Pd", "1b", 0.6832, 0.5, 0.8767], ["As", "1a", 0.2957, 0, 0.4035], ["As", "1a", 0.794, 0, 0.6621], ["As", "1b", 0.2872, 0.5, 0.9471], ["As", "1b", 0.776, 0.5, 0.2073]], "relaxed_in": "r²SCAN", "before_relaxation": {"source": "a calculated one from the Open Quantum Materials Database", "space_group": "Pm", "cell": {"a": 6.349, "b": 3.817, "c": 7.363, "beta": 90.52}, "sites": [["Hf", "1a", 0, 0, 0], ["Ti", "1b", 0.0755, 0.5, 0.6154], ["Ti", "1b", 0.5631, 0.5, 0.4923], ["Ni", "1a", 0.914, 0, 0.3633], ["Ni", "1b", 0.1602, 0.5, 0.2557], ["Pd", "1a", 0.3821, 0, 0.7433], ["Pd", "1b", 0.6863, 0.5, 0.8761], ["As", "1a", 0.294, 0, 0.4062], ["As", "1a", 0.7934, 0, 0.6622], ["As", "1b", 0.2898, 0.5, 0.9486], ["As", "1b", 0.7708, 0.5, 0.2065]]}}, "notes_on_the_results": {"notes": ["The states at the Fermi level are averaged over about 0.1 eV. Its bands overlap so little that this average may be what gives it most of them, so they and the Sommerfeld coefficient are only rough.", "Through its 5 As, Hf shares edges with 2 Hf, 2 Ti, 3 Ni and 3 Pd, and corners with 4 Ti, 3 Ni and 5 Pd. Through its 5 As, Ti1 shares edges with 2 Hf, 4 Ti, 3 Ni and 3 Pd, and corners with 4 Ti (Ti–As–Ti 133 to 144°), 3 Ni and 5 Pd. Through its 5 As, Ti2 shares edges with 4 Ti, 3 Ni and 3 Pd, and corners with 4 Hf, 4 Ti (Ti–As–Ti 133 to 144°), 5 Ni and 3 Pd. Through its 4 As, Ni1 shares edges with 1 Hf, 4 Ti and 2 Ni, and corners with 3 Hf, 2 Ti, 2 Ni (Ni–As–Ni 105°) and 6 Pd. Through its 4 As, Ni2 shares edges with 2 Hf, 2 Ti and 2 Ni, and corners with 6 Ti, 2 Ni (Ni–As–Ni 108°) and 6 Pd. Through its 4 As, Pd1 shares edges with 1 Hf, 4 Ti and 2 Pd, and corners with 3 Hf, 2 Ti, 6 Ni and 2 Pd (Pd–As–Pd 99°). Through its 4 As, Pd2 shares edges with 2 Hf, 2 Ti and 2 Pd, and corners with 2 Hf, 6 Ti, 6 Ni and 2 Pd (Pd–As–Pd 95°).", "No lower state came from starting with parallel or opposed spins.", "It has no gap, as the valence and conduction bands overlap, by at least 0.17 eV.", "With spin–orbit coupling it has no gap, as the valence and conduction bands overlap by at least 0.15 eV. Without it there is none, as they overlap by at least 0.17 eV. The two overlaps come from different k-points, so a change in them needn't all be the coupling's.", "Its bands, in r²SCAN, touch or overlap only slightly, and that functional can close a real gap."]}, "run_times": {"relaxation_and_ground_state": ["The learned potential PET-OMat, first guess at the structure, which DFT may not use (11 atoms): 12 s on 4 vCPUs (Intel Xeon).", "r²SCAN single point, 4 runs (11 atoms): from 32 s (192 k-points, light settings) to 46 s (48 k-points, spin-polarised) on 4 vCPUs (AMD EPYC), summing to 2.4 min.", "r²SCAN single point, 9 runs: from 17 s (11 atoms, 192 k-points, spin-polarised, light settings) to 1.7 min (22 atoms, 96 k-points, spin-polarised, light settings) on 16 vCPUs, summing to 5.5 min.", "r²SCAN relaxation (11 atoms, 210 k-points, 6 steps): 26 s on 16 vCPUs (AMD EPYC).", "r²SCAN single point with band energies, 2 runs (11 atoms, 252 k-points): 34 s (bands at 358 k-points) and 75 s (bands at 1,148 k-points) on 16 vCPUs (AMD EPYC).", "r²SCAN single point with band energies (11 atoms, 252 k-points, bands at 19 k-points): 39 s on 4 vCPUs (AMD EPYC).", "r²SCAN single point with density of states (11 atoms, 96 k-points, 768-point k-mesh for the density of states): 19 s on 16 vCPUs (AMD EPYC).", "r²SCAN+SOC single point with density of states (11 atoms, 96 k-points, 768-point k-mesh for the density of states): 88 s on 16 vCPUs (AMD EPYC).", "r²SCAN+SOC single point with band energies (11 atoms, 96 k-points, bands at 15 k-points): 39 s on 16 vCPUs (AMD EPYC).", "Together these used 2.9 vCPU-hours."]}}